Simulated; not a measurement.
{"series": "HfCpCl3* → Hf(cyclo[CCHCHCHCH])Cl3* + H* (Cp is cyclopentadienyl, C5H5), on the clean faces of conductors", "what_changes": "the face", "about": "These values are gathered from the members' own records, and the series may have further members that aren't given here. A pair of members is compared in the methods that have both. The methods disagree on it if two put it in opposite orders, each by more than any stated margin, and it's otherwise too close to tell if one is within that margin. Signs are counted likewise. A percentage is null where the mean size is within the margin. Agreement between methods doesn't show that they're right.", "quantities": [{"quantity": "the reaction's energy, in eV", "methods_and_checks": ["Plane-wave PAW DFT. rev-vdW-DF2 made the structures and vibrations, from starts that learned potentials proposed, and r²SCAN+rVV10, optB88-vdW and RPBE are single points on those structures. optB88-vdW is close kin to rev-vdW-DF2, so their agreement shows little, and RPBE has no dispersion, so it binds large fragments too weakly. A star marks what is adsorbed. Each fragment is alone in its cell on a clean face, where a film that grows is crowded and rough. Energies are electronic, with no zero-point energy unless they say so. Against 9 binding energies of H, O and small molecules on Ru, Rh and Ir, derived from measurements, the mean absolute error was 0.33 eV (29% of the mean size) in rev-vdW-DF2, 0.49 (43%) in r²SCAN+rVV10, 0.33 (29%) in optB88-vdW and 0.29 (25%) in RPBE. In rev-vdW-DF2, all of them were too strong. RPBE's error is mostly that of NH₃ and two alkanes, which it binds too weakly or not at all. In rev-vdW-DF2, 7 differences between them of over 0.2 eV (0.61 on average) were 25% off, and 100% had the right sign. So rev-vdW-DF2 missed our pass mark (0.2 eV and 25%, with differences under 50% off and 85% right in sign). Trends between faces are barely tested. No measured case had a halogen, a precursor or a large ligand, or was on Mo or a compound. In all 26 whole reactions that were checked against tabulated enthalpies (of metal halides, carbonyls and RuO₄), all four methods put the way from the gaseous precursor to the film too far uphill, by a mean 1.6 to 1.9 eV a molecule (47% to 57% of the mean size). Their spread doesn't show this error, and how it's shared among the steps is unknown."], "members": [{"member": "HfN(100)", "rev-vdW-DF2": -0.67, "r²SCAN+rVV10": -0.95, "optB88-vdW": -0.85, "RPBE": -0.53}, {"member": "HfSi(210)", "note": "Hf(cyclo[CCHCHCHCH])Cl3* has a ring that lies on the slab, and holds its Hf by only one carbon, so it's well on the way to splitting.", "rev-vdW-DF2": 0.04, "r²SCAN+rVV10": 0.12, "optB88-vdW": 0.15, "RPBE": 0.54}], "agreement": {"margin": 0.05, "all methods but RPBE": {"on_each_member's_sign": {"agree": 1, "disagree": 0, "too_close_to_tell": 1}, "on_each_pair's_order": {"agree": 1, "disagree": 0}}, "all methods": {"on_each_member's_sign": {"agree": 1, "disagree": 0, "too_close_to_tell": 1}, "on_each_pair's_order": {"agree": 1, "disagree": 0}}, "r²SCAN+rVV10 against rev-vdW-DF2": {"on_each_member's_sign": {"agree": 1, "disagree": 0, "too_close_to_tell": 1}, "on_each_pair's_order": {"agree": 1, "disagree": 0}, "mean_difference": -0.1, "mean_absolute_difference_as_percent_of_the_mean_size": 50.7, "mean_absolute_difference_in_changes_between_members_as_percent_of_their_mean_size": 50.7}, "optB88-vdW against rev-vdW-DF2": {"on_each_member's_sign": {"agree": 1, "disagree": 0, "too_close_to_tell": 1}, "on_each_pair's_order": {"agree": 1, "disagree": 0}, "mean_difference": -0.035, "mean_absolute_difference_as_percent_of_the_mean_size": 40.8, "mean_absolute_difference_in_changes_between_members_as_percent_of_their_mean_size": 40.8}, "RPBE against rev-vdW-DF2": {"on_each_member's_sign": {"agree": 1, "disagree": 0, "too_close_to_tell": 1}, "on_each_pair's_order": {"agree": 1, "disagree": 0}, "mean_difference": 0.32, "mean_absolute_difference_as_percent_of_the_mean_size": 90.1, "mean_absolute_difference_in_changes_between_members_as_percent_of_their_mean_size": 50.7}}}, {"quantity": "the barrier, as the rise from the reactants to the highest of them, the top and the products, in eV", "methods_and_checks": ["Plane-wave PAW DFT. rev-vdW-DF2 made the structures and vibrations, from starts that learned potentials proposed, and r²SCAN+rVV10, optB88-vdW and RPBE are single points on those structures. optB88-vdW is close kin to rev-vdW-DF2, so their agreement shows little, and RPBE has no dispersion, so it binds large fragments too weakly. A star marks what is adsorbed. Each fragment is alone in its cell on a clean face, where a film that grows is crowded and rough. Energies are electronic, with no zero-point energy unless they say so. Against 15 barriers of small molecules on Ru, Rh, Ir and NiAl, derived from measurements (three are those of functionals that match molecular beams, one of them RPBE), the mean absolute error was 0.41 eV (46% of the mean size) in rev-vdW-DF2, 0.50 (55%) in r²SCAN+rVV10, 0.35 (39%) in optB88-vdW and 0.16 (18%) in RPBE. On average rev-vdW-DF2 put the 7 from the gas 0.56 eV (77%) too low, the 5 splittings on the surface 0.29 eV (31%) too low and the 3 recombinations 0.28 eV (22%) too high. In rev-vdW-DF2, 29 differences between them of over 0.2 eV (0.87 on average) were 58% off, and 86% had the right sign. So rev-vdW-DF2 missed our pass mark (0.2 eV and 25%, with differences under 50% off and 85% right in sign). RPBE met it. Trends between faces are barely tested. No measured case had a halogen, a precursor or a large ligand, or was on Mo or a silicide. In all 26 whole reactions that were checked against tabulated enthalpies (of metal halides, carbonyls and RuO₄), all four methods put the way from the gaseous precursor to the film too far uphill, by a mean 1.6 to 1.9 eV a molecule (47% to 57% of the mean size). Their spread doesn't show this error, and how it's shared among the steps is unknown."], "members": [{"member": "HfN(100)", "rev-vdW-DF2": 1.0, "r²SCAN+rVV10": 0.97, "optB88-vdW": 1.0, "RPBE": 1.08}, {"member": "HfSi(210)", "note": "Hf(cyclo[CCHCHCHCH])Cl3* has a ring that lies on the slab, and holds its Hf by only one carbon, so it's well on the way to splitting. ", "rev-vdW-DF2": 0.96, "r²SCAN+rVV10": 0.91, "optB88-vdW": 0.95, "RPBE": 0.89}], "agreement": {"margin": 0.05, "all methods but RPBE": {"on_each_member's_sign": {"agree": 2, "disagree": 0}, "on_each_pair's_order": {"agree": 0, "disagree": 0, "too_close_to_tell": 1}}, "all methods": {"on_each_member's_sign": {"agree": 2, "disagree": 0}, "on_each_pair's_order": {"agree": 0, "disagree": 0, "too_close_to_tell": 1}}, "r²SCAN+rVV10 against rev-vdW-DF2": {"on_each_member's_sign": {"agree": 2, "disagree": 0}, "on_each_pair's_order": {"agree": 0, "disagree": 0, "too_close_to_tell": 1}, "mean_difference": -0.04, "mean_absolute_difference_as_percent_of_the_mean_size": 4.1, "mean_absolute_difference_in_changes_between_members_as_percent_of_their_mean_size": null}, "optB88-vdW against rev-vdW-DF2": {"on_each_member's_sign": {"agree": 2, "disagree": 0}, "on_each_pair's_order": {"agree": 0, "disagree": 0, "too_close_to_tell": 1}, "mean_difference": -0.005, "mean_absolute_difference_as_percent_of_the_mean_size": 0.5, "mean_absolute_difference_in_changes_between_members_as_percent_of_their_mean_size": null}, "RPBE against rev-vdW-DF2": {"on_each_member's_sign": {"agree": 2, "disagree": 0}, "on_each_pair's_order": {"agree": 0, "disagree": 0, "too_close_to_tell": 1}, "mean_difference": 0.005, "mean_absolute_difference_as_percent_of_the_mean_size": 7.7, "mean_absolute_difference_in_changes_between_members_as_percent_of_their_mean_size": null}}}]}